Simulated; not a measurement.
{"formula": "ZnBeTe2", "space_group": "Pmn2_1", "property": "point defect", "of": {"defect": "Zn on Be's site"}, "method": {"name": "HSE06 supercell at one k-point, with the atoms held where r²SCAN+rVV10 left them after a search in PBEsol, and corrected for its size", "program": "VASP 6.6.1, with our DFT code for the band gap and the permittivities, and pydefect 0.10.1 for the correction"}, "notes": ["Charges from +2 to −2 were calculated, in a supercell of 48 atoms whose images lie 9.9 Å apart. There, at one mean-value k-point, away from Γ, VASP relaxed 15 defect structures with PBEsol, and then, with r²SCAN+rVV10, the best at each charge that the defect held. A relaxation stops, often at its first step in the second functional, once it is predicted to gain under 4 meV more in the first or 8 meV in the second, and that gain is counted. One that runs out of steps may have up to 50 meV left. The size correction (after Kumagai and Oba) uses a static permittivity of 9.0 to 9.3 by axis.", "An electron that might trap itself beside it wasn't sought. Only the nearest neighbours are listed, so longer bonds may be left out.", "The remaining notes are on the crystal's structure and ground state.", "The gap in r²SCAN+rVV10 is typically 20 to 30% too narrow, by our tests.", "With spin–orbit coupling a gap in r²SCAN+rVV10 is usually too narrow, so it needn't be nearer the real one than the gap without."], "caution": "Some of these results are doubtful; see the notes after them.", "values": {"host_band_gap_eV": 2.57, "stable_charges": [0], "transition_levels": []}, "structure": {"cell": {"a": 4.121, "b": 7.19, "c": 6.796}, "sites": [["Zn", "2a", 0, 0.0901, 0], ["Be", "2a", 0, 0.4222, 0.4972], ["Te", "2a", 0, 0.1013, 0.3837], ["Te", "2a", 0, 0.4316, 0.8623]], "relaxed_in": "r²SCAN+rVV10", "starting_structure": "a calculated one from the Alexandria database"}, "ground_state": {"method": "r²SCAN+rVV10", "program": "our DFT code", "energy_above_hull_meV_per_atom": 24, "magnetic_order": "none"}, "notes_on_the_results": {"notes": ["VASP then ran HSE06 on one of the defect's structures and on the perfect cell, with the atoms held. Those are the states that were stable in r²SCAN or might become so, and the hybrid hasn't tested any other charge. The valence-band top is the perfect cell's highest level, moved by r²SCAN's step from its k-point to the true top, and the gap of 2.6 eV is HSE06's by our DFT code. These values leave out spin–orbit coupling, which narrows the ground state's gap by 0.25 eV.", "The defect is neutral at every Fermi level, with no level found in the gap. No positive state was found to be stable in the gap. No negative state was found to be stable in the gap.", "Counting from the valence-band top, the study from r²SCAN+rVV10's energies, in the same gap, has no level in the gap.", "At a charge of 0, it has 4 Te at 2.60 to 2.63 Å, where Be had 4 Te at 2.43 to 2.49 Å.", "HSE06 often makes so wide a gap too narrow, by a few tenths of an eV or, in the widest, by over 2 eV, so levels may lie further from one edge or both than is given, and one just inside the true gap may be missed."], "on_the_method": {"known_error": "This sort of defect wasn't checked systematically, but donors' levels deeper than 0.1 eV were 0.3 eV from measured ones on average, and anion vacancies' 0.5 eV."}}, "run_times": {"this_property": ["Our DFT code, r²SCAN single point, 2 runs (8 atoms): 4 s (54 k-points) and 10 s (180 k-points) on 4 vCPUs (AMD EPYC).", "Our DFT code, r²SCAN single point with band energies, 4 runs (8 atoms, 54 k-points): from 6 s (bands at 7 k-points) to 14 s (bands at 78 k-points) on 4 vCPUs (AMD EPYC), summing to 34 s.", "Our DFT code, HSE06 single point with band energies (8 atoms, 54 k-points, bands at 3 k-points): 48 s on 16 vCPUs (AMD EPYC).", "Our DFT code, r²SCAN single point with band energies (8 atoms, 108 k-points, bands at 4 k-points): 16 s on 4 vCPUs (AMD EPYC).", "Our DFT code, r²SCAN DFPT Γ-point phonons, permittivity and Born charges with their ground state (8 atoms, 72 k-points, further k-points of its own for the field's response): 38 s on 16 vCPUs (AMD EPYC).", "pydefect, finite-size charge corrections, 12 runs: 2 to 3 s each on 4 vCPUs (AMD EPYC), summing to 26 s.", "Its runs, timed or not, include those on the perfect crystal, and the semilocal search for the defect's structures."]}}